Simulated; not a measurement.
{"formula": "CoNi2", "space_group": "Immm", "property": "surface energy and work function", "of": {"face": "(0 1 3)", "termination": "CoNi2, with CoNi2 at 2.01 Å beneath it as cut"}, "method": {"name": "r²SCAN on a slab", "program": "dft", "known_error": "In our r²SCAN tests on four faces of Fe and Ni, work functions were 0.25 to 1.0 eV too low, and Fe's mean surface energy matched measurement; other magnets' are untested."}, "notes": ["The slab was started in the crystal's magnetic order, and no other was tried at the face.", "The surface stress is rough: in our test on one face of a metal, it went from 0.8 to 1.9 N/m with the mesh and the thickness.", "The moments are sizes, for each element's outermost atoms, however deep those lie. Each is within a sphere whose radius is about 0.4 of its atom's shortest bond, so a change in that bond at the face changes the value by that alone.", "The cut breaks 38.1 Co–Ni (2.46 to 2.47 Å) and 19.1 Ni–Ni (2.44 to 2.48 Å) bonds per nm², for the two new faces together.", "The slab is bare and stoichiometric. A learned potential (PET-OMat) chose its cut and starting positions, from which r²SCAN relaxed it. A reconstruction may have been missed, and no other thickness was tried.", "The remaining notes are on the crystal's structure and ground state.", "r²SCAN puts the magnetic metals Cr, Fe and Co too low in energy beside many of their compounds, so one that has been made can seem unstable, most of all where that element is among its competing phases.", "r²SCAN can give a metal moments that are too large, or that the real one lacks, and can choose the wrong order."], "values": {"surface_energy_J_per_m2": 2.27, "work_function_eV": 4.94, "tensile_surface_stress_averaged_over_directions_N_per_m": 2.1, "outer_atoms_move_out_from_slab_middle_A": {"Ni": -0.02, "Co": -0.07}, "moment_within_spheres_of_topmost_atoms_μB": {"Ni": 0.81, "Co": 2.04}, "their_moment_within_spheres_in_the_crystal_μB": {"Ni": 0.75, "Co": 2.03}}, "structure": {"cell": {"a": 2.444, "b": 3.525, "c": 7.354}, "sites": [["Co", "2a", 0, 0, 0], ["Ni", "4i", 0, 0, 0.334]], "relaxed_in": "r²SCAN", "starting_structure": "a calculated one from the Alexandria database", "slab": {"atoms": 18, "thickness_A": 12.1, "surface_cell": {"a": 2.44, "b": 6.56, "gamma": 79.3}}}, "ground_state": {"method": "r²SCAN", "program": "dft", "energy_above_hull_meV_per_atom": 6, "magnetic_order": "ferromagnetic"}, "run_times": {"this_property": ["The learned potential PET-OMat, first guess at the structure, which DFT may not use (3 atoms): 10 s on 4 vCPUs (Intel Xeon).", "The learned potential PET-OMat, screening and relaxations of candidate slabs, 4 runs (at most 96 atoms): from 15 s (1 face) to 60 s (13 faces) on 16 vCPUs (AMD EPYC), summing to 2.1 min.", "r²SCAN relaxation in a fixed cell, 2 runs (spin-polarised, cell with vacuum, 4 steps): 88 s (12 atoms, 165 k-points) and 4.5 min (18 atoms, 90 k-points) on 4 vCPUs.", "r²SCAN relaxation in a fixed cell, 2 runs (spin-polarised, cell with vacuum, 4 steps): 25 s (12 atoms, 135 k-points) and 68 s (24 atoms, 75 k-points) on 16 vCPUs.", "r²SCAN single point, 4 runs (spin-polarised): from 89 s (3 atoms, 6,279 k-points) to 3.2 min (12 atoms, 368 k-points, cell with vacuum) on 4 vCPUs, summing to 9.4 min.", "r²SCAN single point, 3 runs (spin-polarised): from 20 s (6 atoms, 3,381 k-points) to 3.1 min (24 atoms, 161 k-points, cell with vacuum) on 16 vCPUs, summing to 3.9 min.", "r²SCAN single point (3 atoms, 6,831 k-points, spin-polarised): 84 s on 4 vCPUs (Intel Xeon 6975P-C).", "Together these used 3.2 vCPU-hours.", "These runs were for 4 cuts of its faces together."]}}